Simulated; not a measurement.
{"material": "Pnma PtSi(011) on Im-3m Mo(110)", "family": "joints between two conductors", "design": {"substrate": "Mo", "film": "PtSi", "fit": 1}, "method": "One abrupt interface between two stoichiometric slabs in vacuum, at 0 K, with the film strained to the substrate. Indices are on the axes of each space group's standard setting. Each crystal was relaxed beforehand in r²SCAN+rVV10 in VASP. The learned potential PET-MAD ranked its faces and endings, and with D3 chose the arrangement, and but for magnetic metals and some other magnets set the film's thinning and inner displacements and each slab's far face, which DFT holds as they are. r²SCAN+rVV10 in our DFT code (PAW, 480 eV, dipole correction) relaxed up to 6 Å on each side of the interface, and the same atoms of each slab alone, for up to three pairs of endings. The values are those of the pair with the highest work of separation less the cost of its two cuts, which is the potential's less what the bare slabs gain in DFT.", "check_against_measurements": {"summary": "The works were compared with published values for 30 pairs. The 6 pairs of solid elements, whose values rest on estimated surface energies, were 0.27 J/m² off (root mean square), but the 24 of a metal on a carbide, nitride or boride, mostly measured as liquid drops and then raised by 28% (the median by which the solid metals' calculated surface energies exceed their liquids' measured surface tensions), were 1.3 J/m² too high on average, and their differences hardly beat predicting none (1.15 against 1.26 J/m²). The work functions of 41 faces, nearly all of elements, were 0.31 eV off, and 0.11 eV too low on average. Works between other compounds, and the distance, are unchecked. About a fifth of the library was added after this comparison: most of its magnets, ordered alloys and semimetals, every crystal of over 24 atoms, and those with Pr, Nd or a noble gas.", "properties": {"work of separation": {"bar": "missed, with an error in a change of 1.18 J/m², against a bar of 0.45 and 1.44 for predicting no change", "least_change_taken_as_resolved": "1.45 J/m²"}, "contact potential": {"bar": "missed, with an error in a change of 0.41 eV, against a bar of 0.30 and 0.82 for predicting no change", "least_change_taken_as_resolved": "0.45 eV"}}}, "warnings": ["Nothing tests how far the two crystals would react in time, or whether this interface could be grown. Other faces, endings or oxygen contents can give very different values."], "substrate": {"formula": "Mo", "space_group": "Im-3m", "lattice_lengths_A": [3.149, 3.149, 3.149], "face": "(110)", "cells_in_the_ending": 1, "outer_planes_before_relaxing": "Mo, Mo at 2.2 Å", "bare_work_function_eV": 4.68}, "film": {"formula": "PtSi", "space_group": "Pnma", "lattice_lengths_A": [5.611, 3.606, 5.932], "face": "(011)", "cells_in_the_ending": 1, "outer_planes_before_relaxing": "Si₂, Pt₂ at 0.9 Å, Pt₂ at 1.2 Å, Si₂ at 2.1 Å", "on_the_relaxed_bare_face": "each element's outermost atom lies at a depth of 0.0 Å for Si and 1.0 Å for Pt", "note": "The lattice lengths are the unstrained crystal's, and the bare levels the strained film's.", "bare_work_function_eV": 5.03}, "fit": "2 cells of PtSi(011) on 11 of Mo(110), with [01-1] along [3-3-1], in 77.1 Å² and 130 atoms; the film is strained by +1.2% and −2.2% in the plane and +0.5% along its normal", "values": {"work_of_separation_J_per_m2": 3.68, "shortest_distance_across_A": 2.4, "contact_potential_eV": 0.35}, "standard_errors": {}, "definitions": {"work_of_separation_J_per_m2": "The energy to part the interface into two relaxed slabs, with the film still strained.", "shortest_distance_across_A": "The shortest distance between an atom of the substrate and one of the film.", "contact_potential_eV": "The film's work function less the substrate's, on the bare faces that join."}, "search": ["the learned potential PET-MAD, with D3's dispersion, relaxed 32 placings, and has a work of separation of 4.04 J/m² for this one", "PtSi ends, before relaxing and in one cell of its face, in Si₂, Pt₂ at 0.9 Å, Pt₂ at 1.2 Å, Si₂ at 2.1 Å"], "other_endings": [], "bonding": "shortest distance across 2.40 Å (Si–Mo, the film's atom first); contacts within 1.17 times their covalent radii and 0.7 Å of both atoms' shortest: Si–Mo 18.2 per nm² at 2.40–3.09 Å, Pt–Mo 15.6 per nm² at 2.86–3.23 Å", "structure": {"cell_A": [[-6.363, 2.571, 0.0], [-4.545, -10.284, 0.0], [0.0, 0.0, 38.4]], "symbols": "Mo Mo Mo Mo Mo Mo Mo Mo Mo Mo Mo Mo Mo Mo Mo Mo Mo Mo Mo Mo Mo Mo Mo Mo Mo Mo Mo Mo Mo Mo Mo Mo Mo Mo Mo Mo Mo Mo Mo Mo Mo Mo Mo Mo Mo Mo Mo Mo Mo Mo Mo Mo Mo Mo Mo Mo Mo Mo Mo Mo Mo Mo Mo Mo Mo Mo Si Si Pt Pt Pt Pt Si Si Si Si Pt Pt Pt Pt Si Si Si Si Pt Pt Pt Pt Si Si Si Si Pt Pt Pt Pt Si Si Si Si Pt Pt Pt Pt Si Si Si Si Pt Pt Pt Pt Si Si Si Si Pt Pt Pt Pt Si Si Si Si Pt Pt Pt Pt Si Si", "substrate_atoms": 66, "positions_from_the_learned_potential_A": [[-7.27, -6.42, 7.31], [-8.18, -7.71, 9.43], [-7.27, -6.43, 11.66], [-8.19, -7.7, 13.89], [-7.26, -6.44, 16.13], [-8.22, -7.68, 18.4], [-8.18, -3.85, 7.31], [-9.09, -5.14, 9.43], [-8.18, -3.86, 11.66], [-9.09, -5.15, 13.89], [-8.16, -3.86, 16.12], [-9.1, -5.12, 18.21], [-4.55, -6.42, 7.31], [-5.45, -7.71, 9.43], [-4.54, -6.43, 11.66], [-5.45, -7.72, 13.88], [-4.54, -6.44, 16.09], [-5.5, -7.77, 18.38], [-5.45, -3.85, 7.31], [-6.36, -5.14, 9.43], [-5.45, -3.86, 11.66], [-6.36, -5.15, 13.88], [-5.44, -3.85, 16.12], [-6.29, -5.19, 18.23], [-6.36, -1.28, 7.31], [-7.27, -2.57, 9.43], [-6.36, -1.29, 11.66], [-7.27, -2.59, 13.87], [-6.35, -1.32, 16.07], [-7.24, -2.55, 18.4], [-2.73, -3.85, 7.31], [-3.64, -5.14, 9.43], [-2.73, -3.86, 11.66], [-3.64, -5.15, 13.87], [-2.71, -3.88, 16.07], [-3.56, -5.05, 18.27], [-3.64, -1.28, 7.31], [-4.54, -2.57, 9.43], [-3.64, -1.29, 11.66], [-4.54, -2.58, 13.86], [-3.65, -1.29, 16.04], [-4.47, -2.55, 18.3], [-4.55, 1.29, 7.31], [-5.45, -0.0, 9.43], [-4.54, 1.29, 11.66], [-5.46, 0.01, 13.86], [-4.58, 1.33, 16.1], [-5.52, -0.12, 18.18], [-0.91, -1.28, 7.31], [-1.82, -2.57, 9.43], [-0.91, -1.29, 11.66], [-1.81, -2.57, 13.86], [-0.91, -1.26, 16.09], [-1.81, -2.57, 18.13], [-6.36, -9.0, 7.31], [-2.73, -0.0, 9.43], [-6.36, -9.0, 11.66], [-2.73, 0.01, 13.87], [-6.38, -8.98, 16.13], [-2.79, 0.07, 18.16], [-10.0, -6.42, 7.31], [-0.0, -0.0, 9.43], [-10.0, -6.43, 11.66], [-4.55, -10.27, 13.87], [-10.01, -6.42, 16.16], [-0.03, 0.0, 18.38], [-7.86, -1.88, 31.07], [-4.29, -2.36, 31.09], [-5.82, -0.72, 30.27], [-3.78, -4.57, 30.25], [-2.08, -2.27, 30.01], [-8.66, -8.61, 30.0], [-6.41, 1.45, 29.25], [-3.56, -0.54, 29.26], [-3.07, -3.76, 28.13], [-5.93, -1.79, 28.14], [-7.42, -0.09, 27.27], [-5.36, -3.95, 27.27], [-3.69, -1.57, 26.98], [-5.76, 2.24, 26.96], [-1.68, -0.47, 26.1], [-5.22, 0.06, 26.09], [-4.76, -3.15, 25.04], [-7.59, -1.12, 25.06], [-2.76, -2.04, 24.19], [-7.04, -3.27, 24.2], [-5.37, -0.93, 23.87], [-1.06, 0.3, 23.94], [-3.36, 0.16, 23.03], [-6.93, 0.67, 23.02], [-6.48, -2.45, 21.93], [-2.97, -2.98, 21.92], [-4.45, -1.25, 21.06], [-2.48, -5.18, 21.13], [-7.04, -0.36, 20.78], [-7.17, -9.2, 20.86], [-4.93, 1.1, 20.15], [-2.17, -1.19, 20.17], [-10.13, -7.03, 31.07], [-6.56, -7.5, 31.09], [-8.09, -5.86, 30.27], [-1.51, 0.57, 30.25], [-4.35, -7.41, 30.01], [-6.38, -3.47, 30.0], [-8.68, -3.69, 29.25], [-5.83, -5.68, 29.26], [-5.34, -8.9, 28.13], [-8.2, -6.93, 28.14], [-9.69, -5.23, 27.27], [-3.09, 1.2, 27.27], [-5.96, -6.72, 26.98], [-8.03, -2.9, 26.96], [-3.95, -5.61, 26.1], [-7.49, -5.09, 26.09], [-7.0, -8.29, 25.08], [-9.85, -6.25, 25.07], [-5.02, -7.15, 24.25], [-4.73, 1.85, 24.28], [-7.62, -6.06, 23.87], [-3.36, -4.82, 23.86], [-5.64, -4.93, 22.97], [-9.19, -4.42, 23.04], [-8.65, -7.64, 22.07], [-5.22, -8.17, 22.06], [-6.68, -6.46, 21.07], [-0.14, -0.14, 21.34], [-9.41, -5.62, 20.95], [-5.07, -4.05, 20.72], [-7.5, -4.32, 20.2], [-4.44, -6.37, 20.13]], "relaxed_positions_A": [[-7.27, -6.42, 7.31], [-8.18, -7.71, 9.43], [-7.27, -6.43, 11.66], [-8.19, -7.71, 13.91], [-7.28, -6.43, 16.13], [-8.19, -7.69, 18.4], [-8.18, -3.85, 7.31], [-9.09, -5.14, 9.43], [-8.18, -3.86, 11.66], [-9.09, -5.15, 13.9], [-8.17, -3.87, 16.13], [-9.14, -5.15, 18.3], [-4.55, -6.42, 7.31], [-5.45, -7.71, 9.43], [-4.54, -6.43, 11.66], [-5.45, -7.71, 13.9], [-4.54, -6.44, 16.11], [-5.52, -7.77, 18.36], [-5.45, -3.85, 7.31], [-6.36, -5.14, 9.43], [-5.45, -3.86, 11.66], [-6.36, -5.15, 13.9], [-5.45, -3.86, 16.14], [-6.31, -5.18, 18.28], [-6.36, -1.28, 7.31], [-7.27, -2.57, 9.43], [-6.36, -1.29, 11.66], [-7.27, -2.58, 13.89], [-6.37, -1.31, 16.07], [-7.27, -2.51, 18.37], [-2.73, -3.85, 7.31], [-3.64, -5.14, 9.43], [-2.73, -3.86, 11.66], [-3.64, -5.15, 13.9], [-2.73, -3.86, 16.09], [-3.57, -5.05, 18.29], [-3.64, -1.28, 7.31], [-4.54, -2.57, 9.43], [-3.64, -1.29, 11.66], [-4.54, -2.57, 13.88], [-3.65, -1.29, 16.07], [-4.51, -2.56, 18.37], [-4.55, 1.29, 7.31], [-5.45, -0.0, 9.43], [-4.54, 1.29, 11.66], [-5.46, 0.0, 13.89], [-4.57, 1.31, 16.11], [-5.51, -0.13, 18.23], [-0.91, -1.28, 7.31], [-1.82, -2.57, 9.43], [-0.91, -1.29, 11.66], [-1.82, -2.57, 13.88], [-0.91, -1.28, 16.11], [-1.85, -2.57, 18.21], [-6.36, -9.0, 7.31], [-2.73, -0.0, 9.43], [-6.36, -9.0, 11.66], [-2.73, 0.01, 13.89], [-6.38, -8.99, 16.12], [-2.77, 0.06, 18.23], [-10.0, -6.42, 7.31], [0.0, -0.0, 9.43], [-10.0, -6.43, 11.66], [-4.55, -10.27, 13.89], [-10.01, -6.43, 16.17], [0.02, 0.01, 18.37], [-7.81, -1.87, 31.19], [-4.24, -2.35, 31.21], [-5.77, -0.71, 30.39], [-3.73, -4.56, 30.37], [-2.03, -2.26, 30.13], [-8.61, -8.6, 30.12], [-6.36, 1.46, 29.37], [-3.51, -0.53, 29.38], [-3.02, -3.75, 28.25], [-5.88, -1.77, 28.26], [-7.37, -0.08, 27.39], [-5.31, -3.93, 27.39], [-3.64, -1.56, 27.1], [-5.71, 2.26, 27.08], [-1.63, -0.46, 26.22], [-5.17, 0.07, 26.21], [-4.73, -3.11, 25.17], [-7.58, -1.09, 25.18], [-2.73, -2.03, 24.29], [-7.0, -3.23, 24.3], [-5.36, -0.9, 23.99], [-1.08, 0.32, 24.02], [-3.36, 0.17, 23.1], [-6.88, 0.72, 23.1], [-6.42, -2.46, 21.98], [-2.92, -2.99, 21.98], [-4.41, -1.29, 21.18], [-2.4, -5.19, 21.24], [-6.98, -0.31, 20.86], [-7.17, -9.19, 20.94], [-4.92, 1.1, 20.2], [-2.13, -1.16, 20.26], [-10.08, -7.01, 31.19], [-6.51, -7.49, 31.21], [-8.04, -5.85, 30.39], [-1.46, 0.58, 30.37], [-4.31, -7.4, 30.13], [-6.34, -3.46, 30.12], [-8.63, -3.68, 29.37], [-5.78, -5.67, 29.38], [-5.29, -8.89, 28.25], [-8.16, -6.92, 28.26], [-9.64, -5.22, 27.39], [-3.04, 1.21, 27.39], [-5.91, -6.7, 27.1], [-7.99, -2.89, 27.08], [-3.9, -5.6, 26.22], [-7.45, -5.07, 26.21], [-7.0, -8.26, 25.18], [-9.84, -6.24, 25.19], [-4.99, -7.15, 24.37], [-4.73, 1.88, 24.36], [-7.59, -6.02, 24.01], [-3.35, -4.77, 23.98], [-5.61, -4.94, 23.07], [-9.13, -4.36, 23.19], [-8.64, -7.63, 22.13], [-5.18, -8.14, 22.13], [-6.65, -6.46, 21.21], [-0.09, -0.07, 21.38], [-9.31, -5.52, 21.13], [-5.0, -4.13, 20.85], [-7.42, -4.29, 20.25], [-4.43, -6.42, 20.17]], "largest_force_eV_per_A": 0.056}, "run_times": ["structure search with the learned potential PET-MAD and D3 (130 atoms): 260 s on 16 vCPUs (AMD EPYC).", "r²SCAN+rVV10 relaxation of a slab in our DFT code, 3 runs (64 to 130 atoms): 57 to 304 s each on 16 vCPUs (AMD EPYC, Intel Xeon).", "r²SCAN+rVV10 single point of a slab in our DFT code (130 atoms): 229 s on 60 vCPUs (Intel Xeon).", "r²SCAN+rVV10 single point of a slab in our DFT code, 2 runs (64 to 66 atoms): 32 to 71 s each on 16 vCPUs (AMD EPYC)."]}